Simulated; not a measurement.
{"formula": "C10H8Br2N2Zn", "space_group": "C2/c", "property": "electric field gradients and quadrupole couplings", "method": {"name": "r²SCAN+rVV10", "program": "dft", "known_error": "In our tests on 74 crystals, 83 quadrupole couplings of various elements lay typically 10% from the measured ones, and within 25% four times in five, though small ones can be far off."}, "notes": ["The gradients are for atoms at rest. Vzz is the tensor's principal value of largest size. A coupling is the size of eQVzz/h, for the isotope's tabulated quadrupole moment Q (Stone, IAEA, INDC(NDS)-0833, 2021). A site's number counts its element's sites in the structure's order.", "Our tests had no ²H, and no ¹⁴N in a molecule. Where water or a CH₃, NH₃ or NH₄ group turns, a measured coupling is an average, and can be far smaller.", "The remaining notes are on the crystal's structure and ground state.", "In a crystal of molecules, the gap in r²SCAN+rVV10 was typically 35 to 45% narrower than by G₀W₀ in our tests."], "caution": "Some of these results are doubtful; see the notes after them.", "values": {"sites": {"N": {"Vzz_1e21_V_per_m2": -6.16, "asymmetry": 0.01, "isotope": "14N", "quadrupole_coupling_size_MHz": 3.05, "highest_NQR_line_MHz": 2.3}, "H1": {"Vzz_1e21_V_per_m2": 2.78, "asymmetry": 0.08, "isotope": "2H", "quadrupole_coupling_size_MHz": 0.192, "highest_NQR_line_MHz": 0.148}, "H2": {"Vzz_1e21_V_per_m2": 2.86, "asymmetry": 0.04, "isotope": "2H", "quadrupole_coupling_size_MHz": 0.198, "highest_NQR_line_MHz": 0.15}, "H3": {"Vzz_1e21_V_per_m2": 2.79, "asymmetry": 0.04, "isotope": "2H", "quadrupole_coupling_size_MHz": 0.193, "highest_NQR_line_MHz": 0.147}, "H4": {"Vzz_1e21_V_per_m2": 2.78, "asymmetry": 0.08, "isotope": "2H", "quadrupole_coupling_size_MHz": 0.192, "highest_NQR_line_MHz": 0.148}, "Zn": {"Vzz_1e21_V_per_m2": 6.0, "asymmetry": 0.46, "isotope": "67Zn", "quadrupole_coupling_size_MHz": 17.7, "highest_NQR_line_MHz": 5.11}, "C1": {"Vzz_1e21_V_per_m2": 2.3, "asymmetry": 0.98}, "C2": {"Vzz_1e21_V_per_m2": 3.19, "asymmetry": 0.21}, "C3": {"Vzz_1e21_V_per_m2": 3.25, "asymmetry": 0.08}, "C4": {"Vzz_1e21_V_per_m2": 3.29, "asymmetry": 0.86}, "C5": {"Vzz_1e21_V_per_m2": 4.27, "asymmetry": 0.07}, "Br": {"Vzz_1e21_V_per_m2": 24.5, "asymmetry": 0.17, "Vzz_axis": "towards a neighbouring Zn", "isotope": "79Br", "quadrupole_coupling_size_MHz": 183, "highest_NQR_line_MHz": 91.7}}}, "structure": {"cell": {"a": 10.81, "b": 14.247, "c": 7.606, "beta": 100.88}, "sites": [["N", "8f", 0.1183, 0.0935, 0.2247], ["H", "8f", 0.0884, 0.1418, 0.7222], ["H", "8f", 0.1023, 0.4705, 0.8663], ["H", "8f", 0.1953, 0.3706, 0.3409], ["H", "8f", 0.2285, 0.33, 0.8198], ["Zn", "4e", 0, 0.202, 0.25], ["C", "8f", 0.0653, 0.0083, 0.2344], ["C", "8f", 0.131, 0.0736, 0.7138], ["C", "8f", 0.1954, 0.4789, 0.8354], ["C", "8f", 0.2344, 0.0999, 0.1895], ["C", "8f", 0.248, 0.4332, 0.3218], ["Br", "8f", 0.0068, 0.2951, 0.5065]], "relaxed_in": "r²SCAN+rVV10", "starting_structure": "a measured one from the Crystallography Open Database"}, "ground_state": {"method": "r²SCAN+rVV10", "program": "dft", "energy_above_hull_meV_per_atom": 196, "magnetic_order": "none"}, "notes_on_the_results": {"notes": ["By Löwdin's projections, Br's p orbital along the axis of Vzz holds 1.77 electrons, and the two across it 1.95 each on average. These counts move charge from anions to cations, so they compare only between sites with like neighbours, and to about 0.03 electron. In our tests an imbalance of under 0.2 electron followed the gradient poorly.", "Where the asymmetry is near 1, Vzz's sign and axis say little.", "The remaining notes are on the crystal's structure and ground state.", "Its volume ends 6% smaller than in the measured structure from which it began. The calculation leaves out thermal and zero-point expansion."]}, "run_times": {"this_property": ["r²SCAN+rVV10 single point with electric field gradients (46 atoms, 80 k-points): 12 s on 16 vCPUs (AMD EPYC).", "r²SCAN+rVV10 single point (46 atoms, 80 k-points): 23 s on 16 vCPUs (AMD EPYC).", "Together these used 9.3 vCPU-minutes."]}}